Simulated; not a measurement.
{"formula": "Sc2OSe2", "space_group": "Ibam", "property": "relaxed structure and formation energy", "method": {"name": "r²SCAN", "program": "dft", "known_error": "On compounds other than oxides and halides in our tests, it missed measured formation enthalpies by 0.06 eV per atom and volumes by 1.6% on average. Its competing phases and elements may have used any of our builds. Put on one zero, their energies agreed within 0.13 meV per atom in nine of ten, but about one magnetic run in fifty ended in another state."}, "notes": ["A learned potential took the relaxation's first steps, and DFT finished it. No distortion of lower symmetry was looked for, except any that an order of spins or orbitals brings, so the crystal may be unstable against one.", "The hull is built from a list of measured and predicted phases of these elements, in the same method. Most of those were relaxed by a learned potential and then loosely by DFT, which in a few left the potential's cell as it was.", "In our tests the cohesive energies of 22 transition metals missed by 0.4 eV per atom on average, and a compound carries its elements' errors in proportion.", "The formation energy is relative to hcp Sc (ferromagnetic in r²SCAN, unlike the real metal; the moments lower that metal by about 40 meV per Sc atom), O₂ molecules and trigonal Se."], "caution": "Some of these results are doubtful; see the notes after them.", "values": {"formation_energy_eV_per_atom": -2.482, "energy_above_hull_meV_per_atom": 118, "cohesive_energy_eV_per_atom": 5.67, "band_gap_eV": 0.12, "gap_is_direct": false, "least_direct_gap_eV": 1.29, "density_g_per_cm3": 4.82, "volume_Å3_per_atom": 18.17, "magnetic_order": "none", "dimensions_of_bonding": 3, "is_polar": false, "nearest_neighbours_Å": {"Sc–O": 2.13, "Sc–Se": 2.65}, "neighbours": {"Sc": "2 O at 2.13 Å (79° apart) and 5 Se at 2.65 to 2.98 Å [distorted ScO₂Se₅ pentagonal bipyramid]", "O": "4 Sc at 2.13 Å", "Se": "5 Sc at 2.65 to 2.98 Å"}, "shortest_distances_of_other_pairs_Å": {"Sc–Sc": 3.28}, "lowest_mixture_of_other_formulas": [{"formula": "Sc2Se3", "space_group": "Fddd", "share_of_atoms": 0.667, "formation_energy_eV_per_atom": -1.97, "structure_is_from": "the Materials Project"}, {"formula": "Sc2O3", "space_group": "Ia-3", "share_of_atoms": 0.333, "formation_energy_eV_per_atom": -3.857, "structure_is_from": "the Materials Project"}], "energy_above_that_mixture_meV_per_atom": 118}, "structure": {"cell": {"a": 6.637, "b": 10.101, "c": 5.421}, "sites": [["Sc", "8j", 0.2045, 0.0918, 0], ["O", "4a", 0, 0, 0.25], ["Se", "8j", 0.1311, 0.3522, 0]], "relaxed_in": "r²SCAN", "before_relaxation": {"source": "a calculated one from the Alexandria database", "space_group": "Ibam", "cell": {"a": 6.693, "b": 10.129, "c": 5.444}, "sites": [["Sc", "8j", 0.2045, 0.0915, 0], ["O", "4a", 0, 0, 0.25], ["Se", "8j", 0.1281, 0.3524, 0]]}}, "notes_on_the_results": {"notes": ["With a gap as narrow as this crystal's, r²SCAN can put the wrong valley lowest, as it does in Ge.", "Through its 2 O and 5 Se, Sc shares faces with 2 Sc, edges with 6 Sc, and corners with 8 Sc.", "Another structure of this formula, one from Alexandria in space group C2/m, lies 73 meV per atom below the crystal. That structure has a formation energy of −2.555 eV per atom and 20.3 Å³ per atom, and is listed with 10 atoms in its primitive cell. On its own mesh of k-points, that structure's gap is 1.4 eV in r²SCAN.", "No moments survive from a start with parallel spins.", "The band gap is indirect, from Γ to the zone-boundary point k = (0, 1, 0). The least direct gap lies at the zone-boundary point k = (0, 1, 0). Here k is in the reciprocal axes of the conventional cell.", "In r²SCAN, a gap as narrow as this crystal's is often half the real one, or less."]}, "run_times": {"relaxation_and_ground_state": ["The learned potential PET-MAD, first guess at the structure, which DFT may not use (10 atoms): 12 s on 4 vCPUs (AMD EPYC).", "r²SCAN single point, 5 runs (10 atoms): from 7 s (72 k-points, light settings) to 15 s (240 k-points) on 4 vCPUs, summing to 61 s.", "r²SCAN relaxation (10 atoms, 120 k-points, 6 steps): 24 s on 4 vCPUs (AMD EPYC).", "r²SCAN single point with band energies (10 atoms, 144 k-points, bands at 115 k-points): 5 s on 16 vCPUs (AMD EPYC).", "r²SCAN single point with band energies (10 atoms, 144 k-points, bands at 8 k-points): 8 s on 4 vCPUs (AMD EPYC).", "Together these used 8.3 vCPU-minutes."]}}